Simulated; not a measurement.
{"formula": "Ni2MnSn", "space_group": "Fm-3m", "property": "relaxed structure and ground state", "method": {"name": "PBEsol", "program": "dft", "in_general": "The crystal is relaxed with density functional theory in a plane-wave PAW code, using PBEsol, a GGA functional, with spin. DFT starts from a learned potential's guess (PET-MAD or PET-OMat) where that lies near the starting structure, and from the starting structure too where the guess goes far. A few collinear magnetic orders are tried wherever a moment survives, and the relaxation keeps the starting symmetry unless such an order lowers it. All this is at 0 K, for perfectly ordered crystals, without zero-point energy, spin–orbit coupling, a Hubbard U or long-range dispersion forces."}, "structure": {"cell": {"a": 5.961}, "sites": [["Ni", "8c", 0.25, 0.25, 0.25], ["Mn", "4a", 0, 0, 0], ["Sn", "4b", 0.5, 0.5, 0.5]], "relaxed_in": "PBEsol", "starting_structure": "a measured one from the Crystallography Open Database", "before_relaxation": {"space_group": "Fm-3m", "cell": {"a": 6.06}, "sites": [["Ni", "8c", 0.25, 0.25, 0.25], ["Mn", "4a", 0, 0, 0], ["Sn", "4b", 0.5, 0.5, 0.5]]}}, "values": {"volume_Å3_per_atom": 13.24, "density_g_per_cm3": 9.13, "formation_energy_eV_per_atom": -0.138, "band_gap_eV": 0.0, "magnetic_order": "ferromagnetic", "net_spin_moment_μB_per_formula_unit": 3.98, "largest_atomic_spin_moment_μB": 3.42}, "measured": ["Measured at an unlisted temperature: a = 6.060 Å (Physica Status Solidi, Sectio A: Applied Research 76, K117, 1983; COD 1537755). The relaxed volume is 4.8% smaller."], "notes_on_the_results": {"notes": ["Relaxed Ni₂MnSn: space group Fm-3m, 4 atoms in the primitive cell, 13.24 Å³ per atom, 9.13 g/cm³", "Neighbours: Ni has 4 Sn at 2.58 Å, 4 Mn at 2.58 Å and 6 Ni at 2.98 Å. Mn has 8 Ni at 2.58 Å and 6 Sn at 2.98 Å. Sn has 8 Ni at 2.58 Å and 6 Mn at 2.98 Å.", "Formation energy: −0.138 eV per atom, from ferromagnetic fcc Ni (space group Fm-3m), α-Mn (space group I-43m, taken as ferrimagnetic, unlike the real metal) and white Sn (space group I4_1/amd; PBEsol puts this form 26 meV per atom lower than grey Sn).", "Magnetism: ferromagnetic, with a net moment of 3.98 μB per formula unit (μ₀M = 0.876 T). The moments within atomic spheres, whose radii are about 0.4 of each atom's shortest bond and so grow with it, are Ni 0.24, Mn 3.42 μB.", "This is the lowest state found from five collinear starts. On the structure relaxed from parallel spins, rougher runs with fewer k-points give the states these energies in meV per Mn, by the share of Mn–Mn pairs that are opposed: parallel, 0; 1/4 at 4.22 Å and half at 5.96 Å, +50; 2/3 at 4.22 Å and 1/3 at 5.96 Å, +68; half at 4.22 Å and all at 5.96 Å, +71. With each relaxed and with the full k-points, the best other state of short period lies 65 meV per Mn higher. An order that turns over less often, as with two layers up and two down, or unevenly, as with one spin in four, lies closer to parallel spins, at +50 meV per Mn in the rougher runs, but isn't counted as the best other state. The list leaves out further states, from +91 up.", "Band gap (PBEsol): none, so it is a metal. The density of states at the Fermi level, averaged over about 0.1 eV, is 0.65 per eV per atom. Its spin polarisation is 29%, in favour of the minority spin."]}, "run_times": {"this_calculation": ["PBEsol single point, 9 runs (spin-polarised): from 2 s (4 atoms, 6×6×6 k-mesh) to 12 s (16 atoms, 216 k-points, light settings) on 4 vCPUs (AMD EPYC), summing to 53 s.", "PBEsol relaxation, 2 runs (4 atoms, spin-polarised): 4 s (9×9×9 k-mesh, 5 steps) and 9 s (16×16×16 k-mesh, 4 steps) on 4 vCPUs (AMD EPYC).", "PBEsol relaxation (8 atoms, 392 k-points, spin-polarised, 5 steps): 5 s on 16 vCPUs (AMD EPYC).", "PBEsol single point with band energies (4 atoms, 16×16×16 k-mesh, bands at 145 k-points, spin-polarised): 6 s on 4 vCPUs (AMD EPYC).", "Together these used 6.1 vCPU-minutes."]}}